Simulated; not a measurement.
{"formula": "AgNiF6", "space_group": "P2_1/c", "property": "magnetic ground state among collinear orders", "method": {"name": "r²SCAN+U (U = 2.4 eV on Ni)", "program": "dft", "known_error": "On oxides and halides with a U in our tests, it told rightly whether a magnet has a net moment or is an antiferromagnet in 158 of 184, missed measured ordered moments by 0.3 μB on average, and gave an order to 10 of 11 that really have none. Its competing phases and elements may have used any of our builds. Put on one zero, their energies agreed within 0.13 meV per atom in nine of ten, but about one magnetic run in fifty ended in another state."}, "notes": ["The moments are spins alone, and a site's is that within a sphere whose radius is about 0.4 of its atom's shortest bond.", "A label such as F1 counts that element's sites, in the structure's order."], "caution": "Some of these results are doubtful; see the notes after them.", "values": {"magnetic_order": "antiferromagnetic", "kind_of_order_is_decided_in_this_method": true, "net_moment_μB_per_formula_unit": 0.0, "site_moments_μB": {"Ag": [0.82, -0.82], "Ni": [1.05, -1.05], "F1": [0.1, -0.1], "F2": [0.1, -0.1], "F3": [0.08, -0.08]}, "list_of_orders": [{"order": "spins opposed in none of the Ag–Ni pairs at 3.68 Å, half at 3.70 Å and none of the Ag–Ag pairs at 5.04 Å (0.6 μB on Ag and 1.5 μB on Ni)", "energy_meV_per_magnetic_atom": -0.5}, {"order": "spins opposed in half of the Ag–Ni pairs at 3.68 Å, half at 3.70 Å and none of the Ag–Ag pairs at 5.04 Å (0.6 μB on Ag and 1.6 μB on Ni)", "energy_meV_per_magnetic_atom": 0.0}, {"order": "parallel spins (0.6 μB on Ag and 1.5 μB on Ni)", "energy_meV_per_magnetic_atom": 0}, {"order": "the ground state's order (spins opposed in none of the Ag–Ni pairs at 3.68 Å, all at 3.70 Å and none of the Ag–Ag pairs at 5.04 Å)", "energy_meV_per_magnetic_atom": 0.7}, {"order": "spins opposed in all of the Ag–Ni pairs at 3.68 Å, none at 3.70 Å and none of the Ag–Ag pairs at 5.04 Å (0.5 μB on Ag and 1.5 μB on Ni)", "energy_meV_per_magnetic_atom": 19.9}]}, "structure": {"cell": {"a": 4.963, "b": 5.297, "c": 9.157, "beta": 124.58}, "sites": [["Ag", "2a", 0, 0, 0], ["Ni", "2d", 0.5, 0, 0.5], ["F", "4e", 0.1233, 0.1669, 0.433], ["F", "4e", 0.2788, 0.7, 0.436], ["F", "4e", 0.3862, 0.0362, 0.2601]], "relaxed_in": "r²SCAN+U (U = 2.4 eV on Ni)", "starting_structure": "a calculated one from the Alexandria database"}, "ground_state": {"method": "r²SCAN+U", "program": "dft", "energy_above_hull_meV_per_atom": 34}, "notes_on_the_results": {"notes": ["By their coarse meshes of k-points, the list's energies can be several meV off.", "Another structure of this formula, one built by analogy with a form of AgPdF₆, in space group P-1, lies 8 meV per atom below the crystal.", "Spins are parallel out to 3.63 Å, and opposed in all of the Ag–Ni pairs at 3.77 Å and in none of the Ag–Ag pairs at 4.96 Å. The spins form alternating (001) layers, 3.8 Å apart. The pairs that F bridges at over 140° are Ag–F–Ni at 3.77 Å (142°), all opposed.", "This is the lowest state found from 24 collinear starts. The list's distances and energies, per Ag or Ni atom, are from rougher runs with fewer k-points, on the structure relaxed from parallel spins. With the two compared states relaxed and with the full k-points, this state lies 35 meV per Ag or Ni atom below parallel spins. The order that is lowest in the list has no final run to set against this one, so the pattern of the opposed spins is in doubt. Started afresh on this state's own structure, with no atom moved, parallel spins lie 81 meV per Ag or Ni atom above it. So the difference depends much on the structure or on the orbitals' filling, and isn't a coupling of the spins alone. The list leaves out further states, from +7.7 up.", "This order ends lower than in the list, after a relaxation that strains the crystal by up to 2.4% and shifts atoms by up to 0.08 Å.", "The electrons with a U may settle in several states, and this is the lowest that a search found in this cell.", "The crystal has moments on Ag, which has no U, and in our tests on such compounds the gap in r²SCAN+U was typically a third of HSE06's."]}}